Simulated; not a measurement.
{"formula": "Nb2FeRuAs2", "space_group": "Pm", "property": "Mössbauer parameters", "of": {"nucleus": "99Ru"}, "method": {"name": "r²SCAN", "program": "dft", "known_error": "In our tests its isomer shifts missed 11 measured ones by 0.06 mm/s on average, of a range of 1.9."}, "notes": ["The parameters are for atoms at rest. Velocities are for the γ ray of 89.4 keV. The coupling is eQVzz, for the excited level's tabulated quadrupole moment Q of +231 mb (Stone, IAEA, INDC(NDS)-0833, 2021). A site's number counts its element's sites in the structure's order.", "The isomer shift is against Ru metal, from the density at the nucleus by a straight line that is fitted to the measured shifts of 11 sites. Four of those are complex ions, which we calculated in salts of our own choice. We haven't compared this nucleus's calculated couplings with measured ones.", "Where the asymmetry is near 1, the signs and Vzz's axis say little.", "The remaining notes are on the crystal's structure and ground state.", "r²SCAN puts the magnetic metals Cr, Fe and Co too low in energy beside many of their compounds, so one that has been made can seem unstable, most of all where that element is among its competing phases."], "caution": "Some of these results are doubtful; see the notes after them.", "structure": {"cell": {"a": 7.12, "b": 4.093, "c": 13.622, "beta": 99.74}, "sites": [["Nb", "1a", 0, 0, 0], ["Nb", "1a", 0.2402, 0, 0.7491], ["Nb", "1a", 0.4874, 0, 0.4865], ["Nb", "1a", 0.7519, 0, 0.2481], ["Nb", "1b", 0.2339, 0.5, 0.2462], ["Nb", "1b", 0.4791, 0.5, 0.9932], ["Nb", "1b", 0.7384, 0.5, 0.7443], ["Nb", "1b", 0.9883, 0.5, 0.4867], ["Fe", "1a", 0.0553, 0, 0.1851], ["Fe", "1a", 0.2996, 0, 0.9333], ["Fe", "1a", 0.8038, 0, 0.4285], ["Fe", "1b", 0.3004, 0.5, 0.4273], ["Ru", "1a", 0.5498, 0, 0.6788], ["Ru", "1b", 0.0513, 0.5, 0.6804], ["Ru", "1b", 0.5538, 0.5, 0.1831], ["Ru", "1b", 0.803, 0.5, 0.9343], ["As", "1a", 0.1171, 0, 0.3686], ["As", "1a", 0.3577, 0, 0.1188], ["As", "1a", 0.6053, 0, 0.8716], ["As", "1a", 0.8616, 0, 0.6097], ["As", "1b", 0.121, 0.5, 0.8725], ["As", "1b", 0.3598, 0.5, 0.6093], ["As", "1b", 0.6165, 0.5, 0.3722], ["As", "1b", 0.8753, 0.5, 0.1241]], "relaxed_in": "r²SCAN", "starting_structure": "a calculated one from the Open Quantum Materials Database"}, "values": {"sites": {"Ru1": {"isomer_shift_mm_per_s": -0.21, "quadrupole_coupling_mm_per_s": 0.11, "Vzz_1e21_V_per_m2": 1.46, "asymmetry": 0.25, "Vzz_axis": "along its bonds to As and Nb"}, "Ru2": {"isomer_shift_mm_per_s": -0.21, "quadrupole_coupling_mm_per_s": 0.12, "Vzz_1e21_V_per_m2": 1.58, "asymmetry": 0.05, "Vzz_axis": "along its bonds to As and Nb"}, "Ru3": {"isomer_shift_mm_per_s": -0.22, "quadrupole_coupling_mm_per_s": -0.03, "Vzz_1e21_V_per_m2": -0.43, "asymmetry": 0.38, "Vzz_axis": "at 30° to its shortest bond (to As)"}, "Ru4": {"isomer_shift_mm_per_s": -0.21, "quadrupole_coupling_mm_per_s": 0.03, "Vzz_1e21_V_per_m2": 0.39, "asymmetry": 0.99}}, "mean_isomer_shift_mm_per_s": -0.21}, "ground_state": {"method": "r²SCAN", "program": "dft", "energy_above_hull_meV_per_atom": 59, "magnetic_order": "none"}, "notes_on_the_results": {"notes": ["At Ru4 the asymmetry is so near 1 that the quadrupole coupling and Vzz have no sign.", "By Löwdin's projections, Ru1's d orbitals hold 7.47 electrons, and dxy + dx²−y² − (dxz + dyz)/2 − dz² is +0.04, with z along the axis of Vzz; Ru2's d orbitals hold 7.48 electrons, and dxy + dx²−y² − (dxz + dyz)/2 − dz² is +0.04, with z along the axis of Vzz; Ru3's d orbitals hold 7.49 electrons, and dxy + dx²−y² − (dxz + dyz)/2 − dz² is +0.02, with z along the axis of Vzz. These counts move charge from anions to cations, so they compare only between sites with like neighbours, and to about 0.03 electron. A positive imbalance makes Vzz more positive, but uneven p orbitals, which aren't counted, often outweigh it.", "The remaining notes are on the crystal's structure and ground state.", "At its size, the gap in r²SCAN is typically 20 to 40% too narrow, by our tests, and can be under half the real one."]}, "run_times": {"this_property": ["r²SCAN single point with electric field gradients (24 atoms, 120 k-points): 52 s on 16 vCPUs (AMD EPYC).", "r²SCAN single point (24 atoms, 120 k-points): 82 s on 16 vCPUs (AMD EPYC).", "Together these used 36 vCPU-minutes."]}}